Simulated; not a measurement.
{"material": "amorphous SiO₂/largely crystalline HfO₂ with an oxide layer of 50% Rb and 50% Tb", "family": "dipole layers between amorphous silica and largely crystalline hafnia", "design": {"dopant": "Rb", "codopant": "Tb", "share": 50}, "added_cations_1e14_per_cm2": {"Rb": 3.63, "Tb": 3.63}, "method": "Learned potentials made this structure. NEP89 quenched the two films, and PET-MAD relaxed them, and then, with every mass set to 25 u, melted the middle of the stack at 5000 K, held it at 3200 K for 4.5 ps, cooled it to 1400 K in 9 ps and then to 100 K, and relaxed it. r²SCAN in our DFT code at 500 eV (PAW, Γ point, dipole correction) then relaxed it for up to 12 steps, towards 0.12 eV/Å. Atoms tagged 0 stayed where the potentials put them, and those tagged 2 moved as one body. The undoped stacks' and crystalline oxides' values were calculated beforehand in our DFT code, with the same PAW files. A threshold shift is the vacuum step of a blank, which is the same stack with a layer of HfO₂, less this stack's. The learned potential is poor for open 4f shells, so it melted Y in place of Tb, and only the DFT relaxation tells the two apart. There Tb is trivalent, with its 4f electrons held in the core, so their levels are left out of the gap.", "check_against_measurements": "This method missed its check: for six elements, differences between mean shifts were 0.32 V off, where 0.25 was allowed and predicting no change gives 0.44. That supports a large change's direction, and not its size. The other quantities are unchecked. No measured shift was compared for Rb. No measured shift was compared for Tb.", "limits": "There is no silicon channel, gate metal or fixed charge, and the layer was put at the interface by hand. The potentials have no explicit long-range electrostatics. PET-MAD's energies favour large dipoles more than r²SCAN's do, so it probably exaggerates differences between layers. The slab's free faces can set its gap. The melt's height is fixed by an assumed volume for each oxide, which the added thickness mostly repeats.", "note": "This is one small glass. Its step scatters from glass to glass by 0.6 to 1.2 V, depending on the layer, so only the mean of many is a prediction. A state's shares are as our DFT code divides it among the atoms, and another division would give other shares.", "caution": "Some of these results are doubtful; see the notes after them.", "zero_of_the_shifts": "The blank only adds HfO₂ to HfO₂, which should shift nothing, yet its vacuum step lies 0.26 ± 0.05 V from that of the stack with no layer, for an unknown cause. So the zero of these shifts is unsure by about that much, and those from the blank were mostly more negative than the measured ones.", "threshold_shift_of_all_cells_V": {"mean": -1.155, "standard_error": 0.095, "cells": 125, "mean_from_the_stack_with_no_layer": -0.887}, "r2SCAN": {"vacuum_step_hafnia_less_silica_eV": 0.267, "slab_gap_eV": 3.675, "highest_filled_state_shares": {"Si": 0.0, "O": 0.94, "Hf": 0.01, "Rb": 0.0, "Tb": 0.04}, "lowest_empty_state_shares": {"Si": 0.18, "O": 0.67, "Hf": 0.02, "Rb": 0.1, "Tb": 0.03}, "threshold_shift_V": -1.74, "largest_force_left_eV_per_angstrom": 0.105, "dopants": {"Rb": {"effective_coordination_number": 5.44, "oxygen_bond_angstrom": 2.968, "share_of_its_oxygens_on_Si": 0.65, "share_of_its_oxygens_on_Hf": 0.45}, "Tb": {"effective_coordination_number": 5.3, "oxygen_bond_angstrom": 2.266, "share_of_its_oxygens_on_Si": 0.22, "share_of_its_oxygens_on_Hf": 0.72}}, "Si_O_Si_bridges": 44, "oxygens_on_one_Si": 7, "O_O_bonds": 0}, "structure_from_the_learned_potentials": {"cell_angstrom": [10.5, 10.5, 29.0], "elements": "Si Si O O O O O Si O O Si O O O Si O O O Si O O Si Si O O O O Si O O O O Si O Si O Si O Si O O O O O Si O Si Si Si O O Si Si O O O O O O Si O O O O O Si O Si Si O Si O O O O Hf O Hf Hf Hf O O O O O O Hf Hf Hf O O O Hf Hf Hf O O O O O Hf O O O O Hf Hf O O Hf O Hf O O O Hf Hf O O O Hf Hf O O Hf O Hf Hf O Hf O Hf O O O O O O O O O O O O O Rb Rb Rb O Tb O Tb O O O O Rb O Tb Tb", "tags": "0001110101000000110010010001101100011110110111111000000001011011000101102221221221121121121221121121222211112222121212121211112221221111111122221111111111111111", "positions_angstrom": [[7.484, 8.54, 5.978], [7.099, 0.85, 5.967], [1.597, 6.34, 5.636], [6.003, 0.276, 11.947], [5.554, 4.226, 11.897], [8.514, 0.05, 11.196], [4.735, 9.194, 8.645], [1.488, 7.994, 10.916], [6.748, 2.186, 5.1], [0.546, 0.606, 10.572], [2.865, 2.581, 6.103], [6.34, 3.605, 7.211], [8.898, 7.745, 6.025], [1.711, 3.65, 5.666], [1.023, 4.974, 6.278], [5.766, 0.5, 6.867], [1.48, 3.551, 14.297], [8.14, 4.593, 11.711], [5.43, 6.338, 5.742], [4.28, 2.982, 5.463], [7.133, 2.362, 10.76], [6.027, 9.98, 8.117], [9.657, 0.68, 7.797], [10.024, 2.846, 11.227], [5.428, 6.012, 7.357], [2.886, 7.628, 7.593], [1.308, 4.886, 7.88], [4.217, 3.62, 12.658], [1.499, 6.569, 10.065], [9.919, 5.189, 6.086], [6.65, 0.255, 9.366], [0.176, 5.094, 12.442], [6.574, 5.019, 7.994], [10.076, 2.051, 8.591], [5.82, 3.424, 5.67], [1.714, 2.958, 9.862], [7.058, 0.728, 10.853], [5.403, 0.956, 14.444], [1.583, 4.821, 13.248], [6.456, 7.503, 5.312], [4.116, 2.047, 12.375], [9.946, 5.03, 9.835], [7.07, 8.876, 7.526], [2.007, 5.95, 14.329], [6.83, 3.925, 10.95], [6.631, 4.772, 9.582], [9.713, 4.423, 11.328], [4.774, 0.636, 13.003], [9.836, 10.017, 10.422], [3.097, 2.569, 7.703], [2.08, 8.963, 5.507], [1.762, 10.338, 6.337], [2.645, 7.499, 5.988], [8.332, 1.097, 6.987], [2.472, 10.2, 7.781], [7.482, 9.965, 5.167], [10.321, 6.966, 8.036], [2.546, 8.837, 9.99], [4.007, 6.961, 5.299], [0.529, 5.9, 9.02], [3.716, 9.969, 13.012], [2.395, 1.121, 5.582], [9.457, 9.971, 8.842], [3.808, 4.638, 9.356], [0.201, 0.15, 6.667], [9.241, 6.435, 6.915], [7.943, 5.784, 7.607], [0.355, 2.114, 10.043], [3.154, 8.936, 8.515], [10.457, 8.603, 10.871], [2.768, 3.643, 8.864], [5.884, 4.93, 5.014], [5.613, 4.219, 21.969], [5.615, 7.72, 21.963], [8.14, 0.726, 22.164], [0.031, 7.717, 19.825], [8.137, 7.724, 22.16], [4.356, 0.719, 23.547], [5.364, 0.701, 19.844], [9.606, 4.222, 23.559], [2.886, 7.716, 22.154], [1.518, 5.949, 20.306], [3.787, 4.484, 19.069], [0.366, 0.732, 21.965], [3.417, 5.806, 16.639], [3.988, 7.282, 18.747], [4.358, 4.217, 23.552], [8.009, 2.448, 18.355], [2.823, 2.488, 18.665], [5.646, 2.471, 23.926], [1.394, 4.16, 18.151], [0.362, 4.22, 21.976], [9.606, 7.722, 23.547], [7.911, 5.817, 18.425], [0.063, 4.188, 19.767], [3.207, 2.465, 23.981], [1.495, 0.896, 18.252], [9.52, 2.453, 19.898], [0.398, 9.474, 23.91], [4.254, 2.361, 20.153], [1.774, 9.47, 22.442], [0.364, 7.718, 21.965], [2.89, 0.722, 22.156], [3.207, 9.467, 23.968], [9.166, 4.241, 18.101], [0.169, 0.707, 19.785], [5.48, 4.043, 19.931], [6.506, 6.02, 20.121], [8.456, 5.977, 23.98], [9.61, 0.723, 23.55], [5.617, 0.73, 21.967], [1.77, 2.47, 22.455], [9.463, 9.497, 20.125], [5.646, 9.47, 23.914], [6.809, 2.405, 20.281], [7.022, 5.972, 22.452], [3.024, 4.29, 15.483], [8.138, 4.223, 22.172], [6.379, 8.364, 18.147], [3.208, 5.972, 23.978], [5.455, 7.943, 19.874], [7.025, 9.474, 22.451], [9.464, 5.92, 20.002], [9.245, 0.618, 18.145], [8.041, 9.541, 18.693], [6.679, 0.691, 18.275], [4.355, 7.717, 23.542], [1.77, 5.967, 22.454], [8.459, 9.473, 23.978], [2.512, 5.943, 18.489], [0.397, 5.974, 23.926], [7.022, 2.473, 22.457], [4.252, 9.53, 20.052], [1.246, 7.574, 18.19], [7.508, 2.367, 16.433], [3.507, 2.821, 16.691], [6.614, 4.074, 18.333], [6.826, 9.538, 20.36], [1.444, 9.449, 20.246], [4.498, 3.94, 14.232], [8.458, 2.472, 23.986], [5.646, 5.971, 23.919], [0.398, 2.469, 23.929], [2.887, 4.218, 22.169], [7.25, 6.237, 16.659], [10.203, 6.986, 15.88], [7.225, 4.536, 14.586], [0.056, 1.705, 15.831], [2.003, 7.723, 12.353], [3.237, 8.207, 14.144], [2.864, 4.464, 12.243], [2.8, 9.44, 18.297], [1.516, 2.518, 20.311], [5.026, 7.195, 14.408], [4.112, 0.84, 18.17], [3.47, 8.82, 16.296], [4.593, 6.77, 10.936], [8.979, 7.752, 18.314], [5.473, 1.537, 16.428], [5.186, 7.252, 16.495]]}, "structure_after_r2SCAN": {"cell_angstrom": [10.5, 10.5, 29.0], "elements": "Si Si O O O O O Si O O Si O O O Si O O O Si O O Si Si O O O O Si O O O O Si O Si O Si O Si O O O O O Si O Si Si Si O O Si Si O O O O O O Si O O O O O Si O Si Si O Si O O O O Hf O Hf Hf Hf O O O O O O Hf Hf Hf O O O Hf Hf Hf O O O O O Hf O O O O Hf Hf O O Hf O Hf O O O Hf Hf O O O Hf Hf O O Hf O Hf Hf O Hf O Hf O O O O O O O O O O O O O Rb Rb Rb O Tb O Tb O O O O Rb O Tb Tb", "tags": "0001110101000000110010010001101100011110110111111000000001011011000101102221221221121121121221121121222211112222121212121211112221221111111122221111111111111111", "positions_angstrom": [[7.484, 8.54, 5.978], [7.099, 0.85, 5.967], [1.597, 6.34, 5.636], [6.042, 0.23, 11.947], [5.53, 4.174, 11.892], [8.545, 0.053, 11.192], [4.735, 9.194, 8.645], [1.514, 7.981, 10.936], [6.748, 2.186, 5.1], [0.578, 0.611, 10.557], [2.865, 2.581, 6.103], [6.34, 3.605, 7.211], [8.898, 7.745, 6.025], [1.711, 3.65, 5.666], [1.023, 4.974, 6.278], [5.766, 0.5, 6.867], [1.465, 3.528, 14.373], [8.129, 4.574, 11.712], [5.43, 6.338, 5.742], [4.28, 2.982, 5.463], [7.129, 2.344, 10.745], [6.027, 9.98, 8.117], [9.657, 0.68, 7.797], [9.999, 2.844, 11.173], [5.428, 6.012, 7.357], [2.886, 7.628, 7.593], [1.308, 4.886, 7.88], [4.214, 3.558, 12.696], [1.504, 6.566, 10.071], [9.919, 5.189, 6.086], [6.673, 0.229, 9.366], [0.18, 5.033, 12.475], [6.574, 5.019, 7.994], [10.076, 2.051, 8.591], [5.82, 3.424, 5.67], [1.721, 2.974, 9.85], [7.076, 0.714, 10.855], [5.529, 0.955, 14.442], [1.593, 4.763, 13.295], [6.456, 7.503, 5.312], [4.148, 1.983, 12.41], [9.94, 5.053, 9.853], [7.07, 8.876, 7.526], [2.052, 5.92, 14.323], [6.818, 3.906, 10.955], [6.633, 4.75, 9.578], [9.707, 4.419, 11.341], [4.839, 0.591, 13.046], [9.87, 10.019, 10.418], [3.097, 2.569, 7.703], [2.08, 8.963, 5.507], [1.762, 10.338, 6.337], [2.645, 7.499, 5.988], [8.332, 1.097, 6.987], [2.472, 10.2, 7.781], [7.482, 9.965, 5.167], [10.321, 6.966, 8.036], [2.553, 8.827, 9.988], [4.007, 6.961, 5.299], [0.53, 5.903, 9.029], [3.799, 9.905, 13.078], [2.395, 1.121, 5.582], [9.474, 9.969, 8.84], [3.816, 4.673, 9.319], [0.201, 0.15, 6.667], [9.241, 6.435, 6.915], [7.943, 5.784, 7.607], [0.372, 2.119, 10.03], [3.154, 8.936, 8.515], [10.484, 8.607, 10.873], [2.789, 3.649, 8.866], [5.884, 4.93, 5.014], [5.69, 4.194, 22.036], [5.693, 7.694, 22.029], [8.218, 0.7, 22.23], [0.126, 7.692, 19.889], [8.215, 7.698, 22.227], [4.434, 0.694, 23.613], [5.441, 0.67, 19.922], [9.684, 4.196, 23.625], [2.964, 7.691, 22.22], [1.606, 5.918, 20.348], [3.872, 4.462, 19.114], [0.443, 0.707, 22.032], [3.461, 5.788, 16.649], [4.083, 7.237, 18.795], [4.435, 4.192, 23.619], [8.078, 2.415, 18.456], [2.914, 2.465, 18.728], [5.724, 2.446, 23.993], [1.483, 4.133, 18.167], [0.44, 4.194, 22.042], [9.684, 7.697, 23.614], [8.003, 5.78, 18.508], [0.155, 4.159, 19.826], [3.284, 2.44, 24.048], [1.576, 0.877, 18.319], [9.596, 2.425, 19.97], [0.476, 9.448, 23.976], [4.33, 2.341, 20.22], [1.852, 9.444, 22.509], [0.442, 7.693, 22.031], [2.968, 0.697, 22.223], [3.285, 9.442, 24.034], [9.255, 4.2, 18.174], [0.254, 0.679, 19.853], [5.552, 4.021, 20.002], [6.588, 5.99, 20.19], [8.534, 5.952, 24.047], [9.687, 0.698, 23.617], [5.695, 0.704, 22.034], [1.848, 2.444, 22.522], [9.545, 9.466, 20.203], [5.724, 9.445, 23.981], [6.883, 2.379, 20.34], [7.1, 5.946, 22.518], [3.028, 4.235, 15.566], [8.216, 4.197, 22.239], [6.478, 8.311, 18.221], [3.286, 5.947, 24.045], [5.54, 7.907, 19.943], [7.103, 9.448, 22.517], [9.546, 5.888, 20.066], [9.327, 0.588, 18.226], [8.134, 9.504, 18.774], [6.763, 0.644, 18.35], [4.433, 7.691, 23.608], [1.848, 5.941, 22.521], [8.537, 9.447, 24.045], [2.59, 5.916, 18.532], [0.474, 5.949, 23.993], [7.1, 2.448, 22.524], [4.335, 9.495, 20.107], [1.336, 7.55, 18.235], [7.58, 2.324, 16.514], [3.632, 2.797, 16.739], [6.692, 4.047, 18.401], [6.904, 9.499, 20.428], [1.526, 9.416, 20.302], [4.476, 3.905, 14.26], [8.536, 2.446, 24.052], [5.724, 5.945, 23.985], [0.476, 2.444, 23.996], [2.964, 4.193, 22.236], [7.38, 6.196, 16.715], [10.209, 6.899, 15.937], [7.222, 4.463, 14.667], [-0.009, 1.717, 15.938], [2.036, 7.744, 12.371], [3.295, 8.143, 14.251], [2.838, 4.359, 12.262], [2.891, 9.411, 18.37], [1.599, 2.508, 20.362], [5.1, 7.139, 14.43], [4.192, 0.821, 18.246], [3.66, 8.811, 16.346], [4.653, 6.821, 11.14], [9.075, 7.719, 18.387], [5.557, 1.463, 16.496], [5.292, 7.194, 16.567]]}, "notes_on_the_results": {"known_limit": "Where our DFT code holds a lanthanide's 4f shell in the core, it uses pslibrary's PAW files with an added f projector. That projector was set by agreement with VASP, so a repeat in VASP isn't wholly independent. "}, "run_times": ["melt and quench of 2 cells with the learned potential PET-MAD, 64 runs (160 atoms): 2,003 to 4,885 s each on 4 vCPUs (AMD EPYC, Intel Xeon).", "r²SCAN relaxation in our DFT code, 125 runs (160 atoms): 117 to 984 s each on 16 vCPUs (AMD EPYC, Intel Xeon).", "HSE06 single point in our DFT code, 4 runs (160 atoms): 508 to 634 s each on 16 vCPUs (AMD EPYC)."]}